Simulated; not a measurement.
{"step": "Al(CH3)Br2* → Al(CH3)Br* + Br*", "face": "Al₃Ta(110)", "about": "Part of a network of reactions for the thermal atomic layer deposition of Al3Ta on itself. The slab was cut from the crystal at rev-vdW-DF2's lattice (a = 3.846, c = 8.550 Å), and is 8.1 Å thick, with its lowest 57% of atoms held and Al outermost. In rev-vdW-DF2 it had the lowest surface energy of 23 endings of 9 low-index faces that aren't polar, each in its smallest cell, at chemical potentials midway between those of the film's equilibria with its two neighbouring solids. In rev-vdW-DF2's tests of this slab with Cl, CO and an adatom, a finer k-mesh than the energies' moved an energy of adsorption by up to 0.01 eV (0.7%), a wider cell (where the site was the same) by 0.01 eV (0.6%), and more held layers by 0.04 eV (2.3%), where the percentages are of those energies' mean size.", "method": "Plane-wave PAW DFT in our DFT code. rev-vdW-DF2 made the structures and vibrations, from starts that learned potentials proposed, and r²SCAN+rVV10, optB88-vdW and RPBE are single points on those structures. optB88-vdW is close kin to rev-vdW-DF2, so their agreement shows little, and RPBE has no dispersion, so it binds large fragments too weakly. A star marks what is adsorbed. Each fragment is alone in its cell on a clean face, where a film that grows is crowded and rough. Energies are electronic, with no zero-point energy unless they say so. The slab is Al66Ta18, with its lowest 48 atoms held, in a cell of 1.40 nm² by 25 Å, with a dipole correction. Its k-mesh is 2×2 shifted for structures and 3×3 for energies, which are extrapolated from a Gaussian smearing of 0.2 eV. Each energy had a search for lower electronic states. rev-vdW-DF2's also tested for a magnet, and the other methods have spin only where it found one. Wavenumbers are with the slab held still, so by the reduced mass the stretch of a bond to one of its atoms is too low, by up to about half where that atom is much the lighter. Reactants and products are each at their lowest found, and apart, from runs that aren't among those timed here. Free molecules and solids were relaxed in rev-vdW-DF2 too, in cells and meshes of their own, and each method has one cutoff for them and the slab. Atoms count as bonded within 1.22 times the sum of their covalent radii plus 0.1 Å, and hollows of different stacking aren't told apart.", "search": "The learned potential PET-MAD began 18 scans and 40 guesses with the bonds half made, and refined the lowest, which it also tried at 24 other places. Another learned potential climbed from 32 copies of the lowest tops. DFT tried 3 of the lowest paths, and a lower one may exist. Moves between sites and conformers are taken to be faster than the step. One calculator jumped between all these structures, which is the likely cause of any warning on its trajectory's energy.", "known_errors": ["Against 15 barriers of small molecules on Ru, Rh, Ir and NiAl, derived from measurements (three are those of functionals that match molecular beams, one of them RPBE), the mean absolute error was 0.41 eV (46% of the mean size) in rev-vdW-DF2, 0.50 (55%) in r²SCAN+rVV10, 0.35 (39%) in optB88-vdW and 0.16 (18%) in RPBE. On average rev-vdW-DF2 put the 7 from the gas 0.56 eV (77%) too low, the 5 splittings on the surface 0.29 eV (31%) too low and the 3 recombinations 0.28 eV (22%) too high. In rev-vdW-DF2, 29 differences between them of over 0.2 eV (0.87 on average) were 58% off, and 86% had the right sign. So rev-vdW-DF2 missed our pass mark (0.2 eV and 25%, with differences under 50% off and 85% right in sign). RPBE met it. Trends between faces are barely tested. No measured case had a halogen, a precursor or a large ligand, or was on Mo or a silicide.", "In all 26 whole reactions that were checked against tabulated enthalpies (of metal halides, carbonyls and RuO₄), all four methods put the way from the gaseous precursor to the film too far uphill, by a mean 1.6 to 1.9 eV a molecule (47% to 57% of the mean size). Their spread doesn't show this error, and how it's shared among the steps is unknown.", "A random 162 steps were searched again on PET-MAD alone, about three times as hard and from another seed. In rev-vdW-DF2 its top was over 0.1 eV lower (about 14% of a typical barrier) in 24, and that much higher in 11. Only 10 of the lower ones were converged saddles that lead to the products, and those were at most 0.5 eV lower.", "As a test of the program alone, VASP made r²SCAN+rVV10 single points on the same structures for 1099 steps of smaller fragments without spin. Its barriers differed from our DFT code's by a mean 0.004 eV (0.6% of their mean size), and by at most 0.03."], "outcome": "The top is a saddle that was converged on DFT's forces, with a negative curvature along its mode. DFT relaxations from its two sides gave the structures before and after it. Those could stop at 0.05 eV/Å, so either may be a shelf and no true minimum.", "top_above_the_reactants_eV": {"rev-vdW-DF2": 0.43, "r²SCAN+rVV10": 0.5, "optB88-vdW": 0.42, "RPBE": 0.34, "range": "0.16 eV, 38% of their mean size (0.08 eV without RPBE)"}, "top_above_the_free_molecule_eV": {"rev-vdW-DF2": -1.66, "r²SCAN+rVV10": -1.72, "optB88-vdW": -1.66, "RPBE": -0.85, "range": "0.87 eV, 59% of their mean size (0.06 eV without RPBE)", "signs": "agree"}, "reaction_energy_eV": {"rev-vdW-DF2": 0.37, "r²SCAN+rVV10": 0.43, "optB88-vdW": 0.39, "RPBE": 0.28, "range": "0.15 eV, 41% of their mean size (0.06 eV without RPBE)", "signs": "agree"}, "rates": {"about": "By transition-state theory, at kT/h over the highest in free energy of the top and the two sides, with no tunnelling, diffusion or count of equivalent paths. Where two fragments meet, a constant is per site, and is to be multiplied by both coverages. The adsorbate's atoms vibrate harmonically on a rigid slab, with imaginary modes and those under 50 cm⁻¹ raised to that, which understates the entropy of what is loosely bound.", "°C": [200, 300, 400], "forward": {"rev-vdW-DF2_zero_point_change_to_the_top_eV": -0.01, "rev-vdW-DF2_prefactor_over_the_top_at_300_°C_per_s": "3.8e+12", "log10_rate_constant_per_s": {"rev-vdW-DF2": [8.1, 8.9, 9.4], "r²SCAN+rVV10": [7.4, 8.3, 8.9], "optB88-vdW": [8.2, 9.0, 9.5], "RPBE": [9.1, 9.7, 10.1], "range": [1.7, 1.4, 1.2], "range_without_RPBE": [0.8, 0.7, 0.6]}}, "backward": {"rev-vdW-DF2_zero_point_change_to_the_top_eV": 0.0, "rev-vdW-DF2_prefactor_over_the_top_at_300_°C_per_s": "1.1e+12", "log10_rate_constant_per_s": {"rev-vdW-DF2": [11.4, 11.5, 11.6], "r²SCAN+rVV10": [11.3, 11.5, 11.5], "optB88-vdW": [11.7, 11.8, 11.8], "RPBE": [11.4, 11.5, 11.6], "range": [0.4, 0.3, 0.3], "range_without_RPBE": [0.4, 0.3, 0.3]}}, "from_the_gas": {"about": "Of an ideal gas that is trapped at every collision, and then either leaves or takes this step, on 15 sites a nm².", "collisions_per_site_and_s_at_10_Pa": [5700.0, 5200.0, 4800.0], "log10_chance_per_collision": {"rev-vdW-DF2": [0.0, 0.0, 0.0], "r²SCAN+rVV10": [0.0, 0.0, 0.0], "optB88-vdW": [0.0, 0.0, 0.0], "RPBE": [0.0, 0.0, 0.0], "range": [0.0, 0.0, 0.0], "range_without_RPBE": [0.0, 0.0, 0.0]}}}, "in_rev-vdW-DF2": {"apart": {"Al(CH3)Br2*": "Al to 4 Al and 1 Ta; Br to 1 Al (×2)", "Al(CH3)Br*": "Al to 4 Al and 1 Ta; Br to 1 Al", "Br*": "Br to 2 Al"}, "along_the_path": {"before": {"eV_against_the_top_on_the_structures_mesh": -0.43, "parting_Al1–Br3_Å": 2.58, "bonded": "Al to 4 Al and 1 Ta; Br to 1 Al (×2)"}, "top": {"eV_against_the_top_on_the_structures_mesh": 0.0, "parting_Al1–Br3_Å": 4.94, "bonded": "Al to 4 Al and 1 Ta; Br to 1 Al (×2)"}, "after": {"eV_against_the_top_on_the_structures_mesh": -0.13, "parting_Al1–Br3_Å": 5.79, "bonded": "Al to 4 Al and 1 Ta; Br to 1 Al; Br to 2 Al"}}, "at_the_top": {"bonds_to_the_slab_Å": {"Al1–Ta(s)": [2.7], "Al1–Al(s)": [2.86, 2.98, 3.0, 3.15], "Br2–Al(s)": [2.56], "Br3–Al(s)": [2.37]}, "own_bonds_Å": {"Al1–Br2": 2.52, "Al1–C4": 1.97, "C4–H5": 1.1, "C4–H6": 1.1, "C4–H7": 1.1}, "bader_charge_e": -1.05, "bader_charges_e": {"Al1": 1.26, "Br2": -0.81, "Br3": -0.79, "C4": -0.73, "H5": -0.0, "H6": 0.02, "H7": 0.01}, "work_function_eV": {"clean": 4.01, "with_it": 4.53}, "d_band_centre_of_the_bonded_atoms_when_clean_eV": 0.47, "largest_move_of_a_slab_atom_Å": 0.21, "wavenumbers_cm-1": "14i 31 37 51 70 73 112 143 161 167 202 257 608 620 650 1173 1388 1393 2919 2993 3008", "structure_Å": "Al1 0.00 0.00 1.47; Br2 1.60 1.59 2.60; Br3 4.29 -2.19 2.58; C4 -1.05 -0.66 3.00; H5 -2.10 -0.86 2.72; H6 -1.05 0.07 3.82; H7 -0.64 -1.61 3.39; Ta(s) 0.21 -0.07 -1.22; Al(s) -1.20 2.11 -0.04; Al(s) 1.58 -2.27 -0.03; Al(s) 1.63 2.11 0.09; Al(s) -1.18 -2.27 -0.05; Al(s) 4.30 -2.21 0.21"}}, "notes": ["No barrier was sought between the gas and its adsorbed state."], "run_times": ["a search for a fragment's poses with the learned potential PET-MAD (91 atoms): 371 s on 16 vCPUs (AMD EPYC).", "a search for a step's saddles with the learned potential PET-MAD (91 atoms): 1,196 s on 16 vCPUs (AMD EPYC).", "rev-vdW-DF2 search for a saddle and its ends in our DFT code, with the learned potential PET-MAD choosing the steps, 2 runs (91 atoms): 420 to 1,694 s each on 16 vCPUs (AMD EPYC).", "rev-vdW-DF2 relaxation of a slab in our DFT code (84 atoms): 35 s on 16 vCPUs (AMD EPYC).", "rev-vdW-DF2 single point on a slab in our DFT code, with a search for lower electronic states, 3 runs (84 to 91 atoms): 18 to 240 s each on 16 vCPUs (AMD EPYC).", "r²SCAN+rVV10 single point on a slab in our DFT code, with a search for lower electronic states, 2 runs (84 to 91 atoms): 126 to 134 s each on 16 vCPUs (AMD EPYC).", "optB88-vdW single point on a slab in our DFT code, with a search for lower electronic states, 2 runs (84 to 91 atoms): 29 to 61 s each on 16 vCPUs (AMD EPYC).", "RPBE single point on a slab in our DFT code, with a search for lower electronic states, 2 runs (84 to 91 atoms): 28 to 39 s each on 16 vCPUs (AMD EPYC).", "searches for saddles and their ends with a learned potential, and not DFT (91 atoms): 29 s on one shared H100.", "rev-vdW-DF2 force constants of an adsorbate by finite differences in our DFT code, 2 runs (91 atoms): 313 to 336 s each on 16 vCPUs (AMD EPYC)."]}